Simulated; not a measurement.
{"material": "amorphous Sc₀.₇La₀.₃O₁.₅ on 4H-SiC", "family": "amorphous insulators on GaN and silicon carbide", "design": {"channel": "4H-SiC", "host": "Sc", "guest": "La", "share": 0.3, "nitrogen": 0}, "what": "one periodic stack of amorphous Sc₀.₇La₀.₃O₁.₅ and 4H-SiC(0001), with two interfaces", "formula": "La12Sc28C120H24O72Si120", "method": "Quenched from the melt with the learned potential PET-MAD, and partly relaxed in r²SCAN with the channel's inner planes held. The barriers use this stack's line-up, HSE06 edges for the channel, and dielectric-dependent PBE0 edges for the vibrating glass. The channel is two mirrored halves, whose backs are capped with hydrogen and face each other across a gap.", "check_against_measurements": {"summary": "Barriers for holes were compared with 18 photoemission values from three groups, mostly of simple oxides on GaN. A change of insulator within one group's values was 0.63 eV off, against 1.03 eV for predicting no change, but among the metal oxides alone it was hardly better than predicting no change. Barriers for electrons failed the same check (1.6 eV off, no better than no change), and oxynitrides, the interface's own dipole and the other properties are unchecked.", "properties": {"barrier for holes": {"bar": "missed, with an error in a change of 0.63 eV, where 0.5 was allowed and predicting no change gives 1.03", "least_change_taken_as_resolved": "0.65 eV"}}, "failed": {"barrier for electrons": "an error in a change of 1.63 eV, against a bar of 0.50 and 1.60 for predicting no change"}}, "known_limit": "Against 12 measured cases on GaN and SiC, ten of this method's conduction edges were within about 0.8 eV, as often high as low. MgO's was about 3 eV too low, and that of an oxide of Al and Ti 1.5 eV too high. So a change in the barrier for electrons between insulators was no better than predicting none.", "caveats": ["By our own rule, a cell is partly crystallised if its cations' strongest Bragg peak is over half a perfect crystal's. Glassy ones have 0.15 to 0.4 of it, and some lie between.", "The hybrid's gaps of these glasses can miss those of real films by about 2 eV either way. Silica's is 9.9 eV against a measured 8.9 (Afanas'ev and Stesmans, 2000), and MgO's barriers on GaN are 2.3 eV for holes and 0.1 for electrons, against a measured 1.2 and 2.8 (Supardan and colleagues, 2019)."], "quench_ps": 13.8, "partly_crystallised": false, "strongest_bragg_peak_of_the_cations": 0.233, "barriers_ev": {"electrons": 0.498, "holes": 2.104}, "r2scan_gap_at_one_k_point_ev": 2.63, "largest_force_left_ev_angstrom": 0.066, "structure_from_learned_potential": {"lattice_angstrom": [[9.228, 5.328, 0.0], [-9.228, 5.328, 0.0], [0.0, 0.0, 46.212]], "sites_fractional": [["Si", 0.9963, 0.4999, 0.5938], ["Si", 0.1637, 0.8359, 0.5935], ["Si", 0.9971, 0.0021, 0.5933], ["Si", 0.1601, 0.3317, 0.5929], ["Si", 0.3318, 0.6687, 0.5941], ["Si", 0.3302, 0.1697, 0.5944], ["Si", 0.5012, 0.5028, 0.5922], ["Si", 0.6626, 0.8345, 0.5939], ["Si", 0.4951, 0.9997, 0.5932], ["Si", 0.6656, 0.3355, 0.5933], ["Si", 0.8317, 0.6684, 0.5928], ["Si", 0.8296, 0.1674, 0.5935], ["C", 0.1641, 0.6675, 0.5805], ["C", 0.3303, 0.0019, 0.5801], ["C", 0.1645, 0.1681, 0.5796], ["C", 0.3307, 0.5006, 0.5804], ["C", 0.4969, 0.8342, 0.5798], ["C", 0.4985, 0.3341, 0.5798], ["C", 0.6668, 0.6703, 0.5793], ["C", 0.8295, 0.001, 0.5801], ["C", 0.6627, 0.1666, 0.5799], ["C", 0.832, 0.5017, 0.5797], ["C", 0.998, 0.8344, 0.5796], ["C", 0.9957, 0.3342, 0.5796], ["Si", 0.1662, 0.6668, 0.539], ["Si", 0.3327, 0.0004, 0.5389], ["Si", 0.1665, 0.1669, 0.5388], ["Si", 0.3327, 0.5001, 0.5389], ["Si", 0.4995, 0.8335, 0.5388], ["Si", 0.4996, 0.3331, 0.5388], ["Si", 0.667, 0.6676, 0.5385], ["Si", 0.8325, 0.0001, 0.5389], ["Si", 0.6659, 0.1664, 0.5388], ["Si", 0.8332, 0.5003, 0.5386], ["Si", 0.9997, 0.8335, 0.5386], ["Si", 0.9991, 0.3334, 0.5386], ["C", 0.1667, 0.5, 0.525], ["C", 0.3333, 0.8333, 0.525], ["C", 0.1667, 1.0, 0.525], ["C", 0.3333, 0.3333, 0.525], ["C", 0.5, 0.6667, 0.525], ["C", 0.5, 0.1667, 0.525], ["C", 0.6667, 0.5, 0.525], ["C", 0.8333, 0.8333, 0.525], ["C", 0.6667, 1.0, 0.525], ["C", 0.8333, 0.3333, 0.525], ["C", 0.0, 0.6667, 0.525], ["C", 0.0, 0.1667, 0.525], ["Si", 0.1667, 0.5, 0.484], ["Si", 0.3333, 0.8333, 0.484], ["Si", 0.1667, 1.0, 0.484], ["Si", 0.3333, 0.3333, 0.484], ["Si", 0.5, 0.6667, 0.484], ["Si", 0.5, 0.1667, 0.484], ["Si", 0.6667, 0.5, 0.484], ["Si", 0.8333, 0.8333, 0.484], ["Si", 0.6667, 1.0, 0.484], ["Si", 0.8333, 0.3333, 0.484], ["Si", 0.0, 0.6667, 0.484], ["Si", 0.0, 0.1667, 0.484], ["C", 0.1667, 0.6667, 0.4704], ["C", 0.3333, 0.0, 0.4704], ["C", 0.1667, 0.1667, 0.4704], ["C", 0.3333, 0.5, 0.4704], ["C", 0.5, 0.8333, 0.4704], ["C", 0.5, 0.3333, 0.4704], ["C", 0.6667, 0.6667, 0.4704], ["C", 0.8333, 0.0, 0.4704], ["C", 0.6667, 0.1667, 0.4704], ["C", 0.8333, 0.5, 0.4704], ["C", 0.0, 0.8333, 0.4704], ["C", 0.0, 0.3333, 0.4704], ["Si", 0.1667, 0.6667, 0.4295], ["Si", 0.3333, 0.0, 0.4295], ["Si", 0.1667, 0.1667, 0.4295], ["Si", 0.3333, 0.5, 0.4295], ["Si", 0.5, 0.8333, 0.4295], ["Si", 0.5, 0.3333, 0.4295], ["Si", 0.6667, 0.6667, 0.4295], ["Si", 0.8333, 0.0, 0.4295], ["Si", 0.6667, 0.1667, 0.4295], ["Si", 0.8333, 0.5, 0.4295], ["Si", 0.0, 0.8333, 0.4295], ["Si", 0.0, 0.3333, 0.4295], ["C", 1.0, 0.5, 0.416], ["C", 0.1667, 0.8333, 0.416], ["C", 0.0, 0.0, 0.416], ["C", 0.1667, 0.3333, 0.416], ["C", 0.3333, 0.6667, 0.416], ["C", 0.3333, 0.1667, 0.416], ["C", 0.5, 0.5, 0.416], ["C", 0.6667, 0.8333, 0.416], ["C", 0.5, 1.0, 0.416], ["C", 0.6667, 0.3333, 0.416], ["C", 0.8333, 0.6667, 0.416], ["C", 0.8333, 0.1667, 0.416], ["Si", 1.0, 0.5, 0.3751], ["Si", 0.1667, 0.8333, 0.3751], ["Si", 0.0, 0.0, 0.3751], ["Si", 0.1667, 0.3333, 0.3751], ["Si", 0.3333, 0.6667, 0.3751], ["Si", 0.3333, 0.1667, 0.3751], ["Si", 0.5, 0.5, 0.3751], ["Si", 0.6667, 0.8333, 0.3751], ["Si", 0.5, 1.0, 0.3751], ["Si", 0.6667, 0.3333, 0.3751], ["Si", 0.8333, 0.6667, 0.3751], ["Si", 0.8333, 0.1667, 0.3751], ["C", 0.1667, 0.6667, 0.3614], ["C", 0.3333, 0.0, 0.3614], ["C", 0.1667, 0.1667, 0.3614], ["C", 0.3333, 0.5, 0.3614], ["C", 0.5, 0.8333, 0.3614], ["C", 0.5, 0.3333, 0.3614], ["C", 0.6667, 0.6667, 0.3614], ["C", 0.8333, 0.0, 0.3614], ["C", 0.6667, 0.1667, 0.3614], ["C", 0.8333, 0.5, 0.3614], ["C", 0.0, 0.8333, 0.3614], ["C", 0.0, 0.3333, 0.3614], ["H", 0.1667, 0.6667, 0.3383], ["H", 0.3333, 0.0, 0.3383], ["H", 0.1667, 0.1667, 0.3383], ["H", 0.3333, 0.5, 0.3383], ["H", 0.5, 0.8333, 0.3383], ["H", 0.5, 0.3333, 0.3383], ["H", 0.6667, 0.6667, 0.3383], ["H", 0.8333, 0.0, 0.3383], ["H", 0.6667, 0.1667, 0.3383], ["H", 0.8333, 0.5, 0.3383], ["H", 0.0, 0.8333, 0.3383], ["H", 0.0, 0.3333, 0.3383], ["Si", 0.0011, 0.4984, 0.9989], ["Si", 0.1716, 0.8343, 0.998], ["Si", 0.0064, 0.0036, 0.9989], ["Si", 0.169, 0.3347, 0.0008], ["Si", 0.3372, 0.6654, 0.9996], ["Si", 0.3363, 0.1692, 0.9995], ["Si", 0.5026, 0.4984, 1.0], ["Si", 0.6719, 0.8309, 0.0017], ["Si", 0.5054, 0.0011, 0.9998], ["Si", 0.6672, 0.3346, 0.9992], ["Si", 0.8365, 0.6668, 0.9985], ["Si", 0.8367, 0.1714, 0.002], ["C", 0.1694, 0.6665, 0.0121], ["C", 0.3369, 0.0003, 0.0123], ["C", 0.1693, 0.1681, 0.0138], ["C", 0.3371, 0.501, 0.0136], ["C", 0.5031, 0.8328, 0.0133], ["C", 0.5026, 0.3339, 0.0136], ["C", 0.6697, 0.6644, 0.0137], ["C", 0.8372, 0.0015, 0.0132], ["C", 0.6675, 0.1685, 0.0138], ["C", 0.8356, 0.5001, 0.0126], ["C", 0.0042, 0.8344, 0.0122], ["C", 0.0034, 0.336, 0.0143], ["Si", 0.1669, 0.6666, 0.0539], ["Si", 0.3336, 0.9999, 0.0539], ["Si", 0.1669, 0.1666, 0.0544], ["Si", 0.3341, 0.5003, 0.0545], ["Si", 0.5002, 0.8331, 0.0545], ["Si", 0.5005, 0.3335, 0.0544], ["Si", 0.6673, 0.6659, 0.0546], ["Si", 0.8344, 0.0003, 0.0545], ["Si", 0.6663, 0.1672, 0.0546], ["Si", 0.8337, 0.5001, 0.0539], ["Si", 0.001, 0.8335, 0.0537], ["Si", 0.0006, 0.3341, 0.0548], ["C", 0.1667, 0.5, 0.068], ["C", 0.3333, 0.8333, 0.068], ["C", 0.1667, 1.0, 0.068], ["C", 0.3333, 0.3333, 0.068], ["C", 0.5, 0.6667, 0.068], ["C", 0.5, 0.1667, 0.068], ["C", 0.6667, 0.5, 0.068], ["C", 0.8333, 0.8333, 0.068], ["C", 0.6667, 1.0, 0.068], ["C", 0.8333, 0.3333, 0.068], ["C", 0.0, 0.6667, 0.068], ["C", 0.0, 0.1667, 0.068], ["Si", 0.1667, 0.5, 0.109], ["Si", 0.3333, 0.8333, 0.109], ["Si", 0.1667, 1.0, 0.109], ["Si", 0.3333, 0.3333, 0.109], ["Si", 0.5, 0.6667, 0.109], ["Si", 0.5, 0.1667, 0.109], ["Si", 0.6667, 0.5, 0.109], ["Si", 0.8333, 0.8333, 0.109], ["Si", 0.6667, 1.0, 0.109], ["Si", 0.8333, 0.3333, 0.109], ["Si", 0.0, 0.6667, 0.109], ["Si", 0.0, 0.1667, 0.109], ["C", 0.1667, 0.6667, 0.1226], ["C", 0.3333, 0.0, 0.1226], ["C", 0.1667, 0.1667, 0.1226], ["C", 0.3333, 0.5, 0.1226], ["C", 0.5, 0.8333, 0.1226], ["C", 0.5, 0.3333, 0.1226], ["C", 0.6667, 0.6667, 0.1226], ["C", 0.8333, 0.0, 0.1226], ["C", 0.6667, 0.1667, 0.1226], ["C", 0.8333, 0.5, 0.1226], ["C", 0.0, 0.8333, 0.1226], ["C", 0.0, 0.3333, 0.1226], ["Si", 0.1667, 0.6667, 0.1635], ["Si", 0.3333, 0.0, 0.1635], ["Si", 0.1667, 0.1667, 0.1635], ["Si", 0.3333, 0.5, 0.1635], ["Si", 0.5, 0.8333, 0.1635], ["Si", 0.5, 0.3333, 0.1635], ["Si", 0.6667, 0.6667, 0.1635], ["Si", 0.8333, 0.0, 0.1635], ["Si", 0.6667, 0.1667, 0.1635], ["Si", 0.8333, 0.5, 0.1635], ["Si", 0.0, 0.8333, 0.1635], ["Si", 0.0, 0.3333, 0.1635], ["C", 1.0, 0.5, 0.177], ["C", 0.1667, 0.8333, 0.177], ["C", 0.0, 0.0, 0.177], ["C", 0.1667, 0.3333, 0.177], ["C", 0.3333, 0.6667, 0.177], ["C", 0.3333, 0.1667, 0.177], ["C", 0.5, 0.5, 0.177], ["C", 0.6667, 0.8333, 0.177], ["C", 0.5, 1.0, 0.177], ["C", 0.6667, 0.3333, 0.177], ["C", 0.8333, 0.6667, 0.177], ["C", 0.8333, 0.1667, 0.177], ["Si", 1.0, 0.5, 0.2179], ["Si", 0.1667, 0.8333, 0.2179], ["Si", 0.0, 0.0, 0.2179], ["Si", 0.1667, 0.3333, 0.2179], ["Si", 0.3333, 0.6667, 0.2179], ["Si", 0.3333, 0.1667, 0.2179], ["Si", 0.5, 0.5, 0.2179], ["Si", 0.6667, 0.8333, 0.2179], ["Si", 0.5, 1.0, 0.2179], ["Si", 0.6667, 0.3333, 0.2179], ["Si", 0.8333, 0.6667, 0.2179], ["Si", 0.8333, 0.1667, 0.2179], ["C", 0.1667, 0.6667, 0.2316], ["C", 0.3333, 0.0, 0.2316], ["C", 0.1667, 0.1667, 0.2316], ["C", 0.3333, 0.5, 0.2316], ["C", 0.5, 0.8333, 0.2316], ["C", 0.5, 0.3333, 0.2316], ["C", 0.6667, 0.6667, 0.2316], ["C", 0.8333, 0.0, 0.2316], ["C", 0.6667, 0.1667, 0.2316], ["C", 0.8333, 0.5, 0.2316], ["C", 0.0, 0.8333, 0.2316], ["C", 0.0, 0.3333, 0.2316], ["H", 0.1667, 0.6667, 0.2547], ["H", 0.3333, 0.0, 0.2547], ["H", 0.1667, 0.1667, 0.2547], ["H", 0.3333, 0.5, 0.2547], ["H", 0.5, 0.8333, 0.2547], ["H", 0.5, 0.3333, 0.2547], ["H", 0.6667, 0.6667, 0.2547], ["H", 0.8333, 0.0, 0.2547], ["H", 0.6667, 0.1667, 0.2547], ["H", 0.8333, 0.5, 0.2547], ["H", 0.0, 0.8333, 0.2547], ["H", 0.0, 0.3333, 0.2547], ["O", 0.3804, 0.2585, 0.9104], ["Sc", 0.2907, 0.9378, 0.818], ["Sc", 0.213, 0.768, 0.876], ["O", 0.3111, 0.2944, 0.7049], ["Sc", 0.5247, 0.6692, 0.9395], ["O", 0.838, 0.6705, 0.9633], ["O", 0.506, 0.5012, 0.9641], ["Sc", 0.8698, 0.4524, 0.8743], ["O", 0.6553, 0.498, 0.6805], ["O", 0.8168, 0.3233, 0.6795], ["O", 0.0705, 0.0479, 0.906], ["O", 0.9649, 0.8952, 0.7367], ["La", 0.567, 0.7003, 0.8641], ["Sc", 0.9885, 0.3058, 0.6584], ["Sc", 0.9553, 0.7383, 0.8394], ["O", 0.4053, 0.7477, 0.7412], ["O", 0.1889, 0.496, 0.783], ["Sc", 0.4121, 0.9421, 0.7397], ["O", 0.6163, 0.6907, 0.7716], ["O", 0.9933, 0.499, 0.6301], ["O", 0.4263, 0.9439, 0.7841], ["O", 0.8306, 0.181, 0.9667], ["Sc", 0.498, 0.8351, 0.6604], ["Sc", 0.3528, 0.8467, 0.9354], ["O", 0.4734, 0.1126, 0.8386], ["O", 0.1765, 0.3432, 0.9106], ["O", 0.2411, 0.9698, 0.7403], ["La", 0.6034, 0.1942, 0.7933], ["O", 0.6792, 0.3405, 0.6287], ["O", 0.156, 0.9041, 0.8526], ["O", 0.8198, 0.8122, 0.6813], ["La", 0.2515, 0.1349, 0.8717], ["O", 0.4505, 0.524, 0.8212], ["O", 0.2653, 0.1125, 0.8015], ["O", 0.0726, 0.6449, 0.7396], ["Sc", 0.7803, 0.1728, 0.7135], ["O", 0.3337, 0.9476, 0.9004], ["O", 0.9974, 0.485, 0.9631], ["O", 0.5479, 0.8503, 0.9157], ["O", 0.9274, 0.3286, 0.7436], ["La", 0.2205, 0.3043, 0.8046], ["O", 0.6907, 0.4382, 0.7819], ["O", 0.79, 0.1395, 0.9128], ["O", 0.703, 0.3621, 0.9042], ["O", 0.1255, 0.1956, 0.7551], ["O", 0.063, 0.7993, 0.799], ["Sc", 0.8212, 0.3292, 0.9373], ["La", 0.9935, 0.8202, 0.9298], ["O", 0.3433, 0.6628, 0.9631], ["Sc", 0.9844, 0.8549, 0.6555], ["O", 0.4917, 0.1667, 0.6788], ["La", 0.5924, 0.072, 0.877], ["Sc", 0.8671, 0.1079, 0.8315], ["O", 0.8301, 0.2159, 0.7994], ["O", 0.1617, 0.8393, 0.6297], ["O", 0.3283, 0.1717, 0.6298], ["Sc", 0.9209, 0.1583, 0.7666], ["Sc", 0.0887, 0.9776, 0.7748], ["O", 0.3381, 0.181, 0.9647], ["Sc", 0.318, 0.0183, 0.6585], ["La", 0.5337, 0.3176, 0.7148], ["O", 0.6859, 0.9443, 0.8507], ["Sc", 0.1645, 0.6655, 0.6563], ["O", 0.3198, 0.8363, 0.6789], ["La", 0.415, 0.7119, 0.7906], ["La", 0.9622, 0.5211, 0.7832], ["O", 0.1696, 0.3422, 0.9655], ["Sc", 0.6519, 0.165, 0.654], ["Sc", 0.1117, 0.1198, 0.7131], ["O", 0.6766, 0.8247, 0.9656], ["O", 0.9904, 0.1949, 0.6943], ["Sc", 0.6623, 0.6715, 0.6558], ["O", 0.2519, 0.6689, 0.9098], ["O", 0.8261, 0.175, 0.6291], ["O", 0.5129, 0.5113, 0.6274], ["O", 0.9064, 0.5349, 0.8327], ["O", 0.6467, 0.0122, 0.6834], ["O", 0.9822, 0.4184, 0.9064], ["Sc", 0.5575, 0.3936, 0.9295], ["O", 0.9931, 0.997, 0.628], ["O", 0.8384, 0.2509, 0.86], ["Sc", 0.6969, 0.9992, 0.944], ["O", 0.1437, 0.9834, 0.684], ["O", 0.9839, 0.6764, 0.8836], ["O", 0.4902, 0.998, 0.6296], ["O", 0.1819, 0.8333, 0.9619], ["Sc", 0.0745, 0.8075, 0.7169], ["Sc", 0.9886, 0.2379, 0.8899], ["O", 0.7637, 0.0221, 0.7419], ["O", 0.9631, 0.0508, 0.7993], ["O", 0.0185, 0.0127, 0.9633], ["O", 0.6459, 0.8237, 0.6294], ["O", 0.0752, 0.2104, 0.8507], ["O", 0.5181, 0.9932, 0.9638], ["O", 0.5865, 0.1518, 0.7385], ["O", 0.7488, 0.6987, 0.8369], ["O", 0.5075, 0.6711, 0.6811], ["O", 0.3281, 0.7791, 0.8402], ["La", 0.6895, 0.8004, 0.7242], ["O", 0.9981, 0.6752, 0.6777], ["Sc", 0.6424, 0.5781, 0.8012], ["Sc", 0.8204, 0.4996, 0.659], ["Sc", 0.1955, 0.1982, 0.9386], ["O", 0.1441, 0.3253, 0.6284], ["O", 0.3318, 0.6768, 0.6298], ["O", 0.5824, 0.5883, 0.9073], ["Sc", 0.1579, 0.4896, 0.9345], ["La", 0.1716, 0.5041, 0.728], ["La", 0.3345, 0.4101, 0.6612], ["O", 0.8302, 0.6671, 0.6292], ["O", 0.1588, 0.4916, 0.6771], ["O", 0.6661, 0.3374, 0.9633]]}, "structure_after_r2scan": {"lattice_angstrom": [[9.228, 5.328, 0.0], [-9.228, 5.328, 0.0], [0.0, 0.0, 46.212]], "sites_fractional": [["Si", 0.9961, 0.4983, 0.5937], ["Si", 0.1634, 0.8344, 0.5933], ["Si", 0.9969, 0.0008, 0.5932], ["Si", 0.1602, 0.3302, 0.5928], ["Si", 0.3315, 0.6674, 0.5939], ["Si", 0.3297, 0.1682, 0.5942], ["Si", 0.5005, 0.501, 0.5921], ["Si", 0.6623, 0.8332, 0.5936], ["Si", 0.4948, 0.9983, 0.593], ["Si", 0.6651, 0.3341, 0.5932], ["Si", 0.8311, 0.6667, 0.5926], ["Si", 0.8295, 0.1659, 0.5933], ["C", 0.1638, 0.6663, 0.5805], ["C", 0.33, 0.0006, 0.5801], ["C", 0.1642, 0.1668, 0.5794], ["C", 0.3304, 0.4994, 0.5803], ["C", 0.4967, 0.8332, 0.5797], ["C", 0.4981, 0.3328, 0.5797], ["C", 0.6662, 0.6687, 0.5793], ["C", 0.8295, 0.9998, 0.58], ["C", 0.6626, 0.1655, 0.5799], ["C", 0.8317, 0.5004, 0.5797], ["C", 0.9976, 0.8332, 0.5796], ["C", 0.9958, 0.333, 0.5795], ["Si", 0.166, 0.6665, 0.539], ["Si", 0.3327, 0.0002, 0.5389], ["Si", 0.1664, 0.1666, 0.5387], ["Si", 0.3326, 0.4998, 0.5389], ["Si", 0.4994, 0.8333, 0.5387], ["Si", 0.4995, 0.3328, 0.5388], ["Si", 0.667, 0.6674, 0.5385], ["Si", 0.8325, 0.9999, 0.5389], ["Si", 0.6658, 0.1662, 0.5388], ["Si", 0.8332, 0.5001, 0.5387], ["Si", 0.9996, 0.8332, 0.5387], ["Si", 0.9991, 0.3332, 0.5386], ["C", 0.1667, 0.5, 0.525], ["C", 0.3333, 0.8333, 0.525], ["C", 0.1667, 1.0, 0.525], ["C", 0.3333, 0.3333, 0.525], ["C", 0.5, 0.6667, 0.525], ["C", 0.5, 0.1667, 0.525], ["C", 0.6667, 0.5, 0.525], ["C", 0.8333, 0.8333, 0.525], ["C", 0.6667, 1.0, 0.525], ["C", 0.8333, 0.3333, 0.525], ["C", 0.0, 0.6667, 0.525], ["C", 0.0, 0.1667, 0.525], ["Si", 0.1667, 0.5, 0.484], ["Si", 0.3333, 0.8333, 0.484], ["Si", 0.1667, 1.0, 0.484], ["Si", 0.3333, 0.3333, 0.484], ["Si", 0.5, 0.6667, 0.484], ["Si", 0.5, 0.1667, 0.484], ["Si", 0.6667, 0.5, 0.484], ["Si", 0.8333, 0.8333, 0.484], ["Si", 0.6667, 1.0, 0.484], ["Si", 0.8333, 0.3333, 0.484], ["Si", 0.0, 0.6667, 0.484], ["Si", 0.0, 0.1667, 0.484], ["C", 0.1667, 0.6667, 0.4704], ["C", 0.3333, 0.0, 0.4704], ["C", 0.1667, 0.1667, 0.4704], ["C", 0.3333, 0.5, 0.4704], ["C", 0.5, 0.8333, 0.4704], ["C", 0.5, 0.3333, 0.4704], ["C", 0.6667, 0.6667, 0.4704], ["C", 0.8333, 0.0, 0.4704], ["C", 0.6667, 0.1667, 0.4704], ["C", 0.8333, 0.5, 0.4704], ["C", 0.0, 0.8333, 0.4704], ["C", 0.0, 0.3333, 0.4704], ["Si", 0.1667, 0.6667, 0.4295], ["Si", 0.3333, 0.0, 0.4295], ["Si", 0.1667, 0.1667, 0.4295], ["Si", 0.3333, 0.5, 0.4295], ["Si", 0.5, 0.8333, 0.4295], ["Si", 0.5, 0.3333, 0.4295], ["Si", 0.6667, 0.6667, 0.4295], ["Si", 0.8333, 0.0, 0.4295], ["Si", 0.6667, 0.1667, 0.4295], ["Si", 0.8333, 0.5, 0.4295], ["Si", 0.0, 0.8333, 0.4295], ["Si", 0.0, 0.3333, 0.4295], ["C", 1.0, 0.5, 0.416], ["C", 0.1667, 0.8333, 0.416], ["C", 0.0, 0.0, 0.416], ["C", 0.1667, 0.3333, 0.416], ["C", 0.3333, 0.6667, 0.416], ["C", 0.3333, 0.1667, 0.416], ["C", 0.5, 0.5, 0.416], ["C", 0.6667, 0.8333, 0.416], ["C", 0.5, 1.0, 0.416], ["C", 0.6667, 0.3333, 0.416], ["C", 0.8333, 0.6667, 0.416], ["C", 0.8333, 0.1667, 0.416], ["Si", 1.0, 0.5, 0.3751], ["Si", 0.1667, 0.8333, 0.3751], ["Si", 0.0, 0.0, 0.3751], ["Si", 0.1667, 0.3333, 0.3751], ["Si", 0.3333, 0.6667, 0.3751], ["Si", 0.3333, 0.1667, 0.3751], ["Si", 0.5, 0.5, 0.3751], ["Si", 0.6667, 0.8333, 0.3751], ["Si", 0.5, 1.0, 0.3751], ["Si", 0.6667, 0.3333, 0.3751], ["Si", 0.8333, 0.6667, 0.3751], ["Si", 0.8333, 0.1667, 0.3751], ["C", 0.1667, 0.6667, 0.3614], ["C", 0.3333, 0.0, 0.3614], ["C", 0.1667, 0.1667, 0.3614], ["C", 0.3333, 0.5, 0.3614], ["C", 0.5, 0.8333, 0.3614], ["C", 0.5, 0.3333, 0.3614], ["C", 0.6667, 0.6667, 0.3614], ["C", 0.8333, 0.0, 0.3614], ["C", 0.6667, 0.1667, 0.3614], ["C", 0.8333, 0.5, 0.3614], ["C", 0.0, 0.8333, 0.3614], ["C", 0.0, 0.3333, 0.3614], ["H", 0.1667, 0.6667, 0.3383], ["H", 0.3333, 0.0, 0.3383], ["H", 0.1667, 0.1667, 0.3383], ["H", 0.3333, 0.5, 0.3383], ["H", 0.5, 0.8333, 0.3383], ["H", 0.5, 0.3333, 0.3383], ["H", 0.6667, 0.6667, 0.3383], ["H", 0.8333, 0.0, 0.3383], ["H", 0.6667, 0.1667, 0.3383], ["H", 0.8333, 0.5, 0.3383], ["H", 0.0, 0.8333, 0.3383], ["H", 0.0, 0.3333, 0.3383], ["Si", 0.0004, 0.4969, 0.999], ["Si", 0.171, 0.833, 0.9981], ["Si", 0.0061, 0.0023, 0.9989], ["Si", 0.1684, 0.3333, 0.0009], ["Si", 0.3365, 0.6641, 0.9996], ["Si", 0.3364, 0.1686, 0.9994], ["Si", 0.5019, 0.4972, 0.9999], ["Si", 0.6709, 0.8295, 0.0016], ["Si", 0.5046, 0.0002, 0.9999], ["Si", 0.6671, 0.3335, 0.9993], ["Si", 0.8358, 0.6655, 0.9986], ["Si", 0.8362, 0.17, 0.0019], ["C", 0.1689, 0.6654, 0.012], ["C", 0.3364, 0.9996, 0.0123], ["C", 0.1692, 0.167, 0.0138], ["C", 0.3365, 0.4998, 0.0136], ["C", 0.5027, 0.8319, 0.0133], ["C", 0.5025, 0.3331, 0.0136], ["C", 0.6692, 0.6635, 0.0137], ["C", 0.8367, 0.0002, 0.0131], ["C", 0.6672, 0.1674, 0.0138], ["C", 0.8354, 0.4993, 0.0126], ["C", 0.0037, 0.8333, 0.0122], ["C", 0.0028, 0.3345, 0.0144], ["Si", 0.1667, 0.6663, 0.0538], ["Si", 0.3336, 0.9998, 0.0538], ["Si", 0.1669, 0.1665, 0.0543], ["Si", 0.334, 0.5, 0.0544], ["Si", 0.5, 0.8328, 0.0544], ["Si", 0.5005, 0.3333, 0.0543], ["Si", 0.6671, 0.6656, 0.0545], ["Si", 0.8343, 0.0, 0.0544], ["Si", 0.6661, 0.1669, 0.0545], ["Si", 0.8336, 0.4999, 0.0539], ["Si", 0.0009, 0.8333, 0.0537], ["Si", 0.0005, 0.3338, 0.0548], ["C", 0.1667, 0.5, 0.068], ["C", 0.3333, 0.8333, 0.068], ["C", 0.1667, 1.0, 0.068], ["C", 0.3333, 0.3333, 0.068], ["C", 0.5, 0.6667, 0.068], ["C", 0.5, 0.1667, 0.068], ["C", 0.6667, 0.5, 0.068], ["C", 0.8333, 0.8333, 0.068], ["C", 0.6667, 1.0, 0.068], ["C", 0.8333, 0.3333, 0.068], ["C", 0.0, 0.6667, 0.068], ["C", 0.0, 0.1667, 0.068], ["Si", 0.1667, 0.5, 0.109], ["Si", 0.3333, 0.8333, 0.109], ["Si", 0.1667, 1.0, 0.109], ["Si", 0.3333, 0.3333, 0.109], ["Si", 0.5, 0.6667, 0.109], ["Si", 0.5, 0.1667, 0.109], ["Si", 0.6667, 0.5, 0.109], ["Si", 0.8333, 0.8333, 0.109], ["Si", 0.6667, 1.0, 0.109], ["Si", 0.8333, 0.3333, 0.109], ["Si", 0.0, 0.6667, 0.109], ["Si", 0.0, 0.1667, 0.109], ["C", 0.1667, 0.6667, 0.1226], ["C", 0.3333, 0.0, 0.1226], ["C", 0.1667, 0.1667, 0.1226], ["C", 0.3333, 0.5, 0.1226], ["C", 0.5, 0.8333, 0.1226], ["C", 0.5, 0.3333, 0.1226], ["C", 0.6667, 0.6667, 0.1226], ["C", 0.8333, 0.0, 0.1226], ["C", 0.6667, 0.1667, 0.1226], ["C", 0.8333, 0.5, 0.1226], ["C", 0.0, 0.8333, 0.1226], ["C", 0.0, 0.3333, 0.1226], ["Si", 0.1667, 0.6667, 0.1635], ["Si", 0.3333, 0.0, 0.1635], ["Si", 0.1667, 0.1667, 0.1635], ["Si", 0.3333, 0.5, 0.1635], ["Si", 0.5, 0.8333, 0.1635], ["Si", 0.5, 0.3333, 0.1635], ["Si", 0.6667, 0.6667, 0.1635], ["Si", 0.8333, 0.0, 0.1635], ["Si", 0.6667, 0.1667, 0.1635], ["Si", 0.8333, 0.5, 0.1635], ["Si", 0.0, 0.8333, 0.1635], ["Si", 0.0, 0.3333, 0.1635], ["C", 1.0, 0.5, 0.177], ["C", 0.1667, 0.8333, 0.177], ["C", 0.0, 0.0, 0.177], ["C", 0.1667, 0.3333, 0.177], ["C", 0.3333, 0.6667, 0.177], ["C", 0.3333, 0.1667, 0.177], ["C", 0.5, 0.5, 0.177], ["C", 0.6667, 0.8333, 0.177], ["C", 0.5, 1.0, 0.177], ["C", 0.6667, 0.3333, 0.177], ["C", 0.8333, 0.6667, 0.177], ["C", 0.8333, 0.1667, 0.177], ["Si", 1.0, 0.5, 0.2179], ["Si", 0.1667, 0.8333, 0.2179], ["Si", 0.0, 0.0, 0.2179], ["Si", 0.1667, 0.3333, 0.2179], ["Si", 0.3333, 0.6667, 0.2179], ["Si", 0.3333, 0.1667, 0.2179], ["Si", 0.5, 0.5, 0.2179], ["Si", 0.6667, 0.8333, 0.2179], ["Si", 0.5, 1.0, 0.2179], ["Si", 0.6667, 0.3333, 0.2179], ["Si", 0.8333, 0.6667, 0.2179], ["Si", 0.8333, 0.1667, 0.2179], ["C", 0.1667, 0.6667, 0.2316], ["C", 0.3333, 0.0, 0.2316], ["C", 0.1667, 0.1667, 0.2316], ["C", 0.3333, 0.5, 0.2316], ["C", 0.5, 0.8333, 0.2316], ["C", 0.5, 0.3333, 0.2316], ["C", 0.6667, 0.6667, 0.2316], ["C", 0.8333, 0.0, 0.2316], ["C", 0.6667, 0.1667, 0.2316], ["C", 0.8333, 0.5, 0.2316], ["C", 0.0, 0.8333, 0.2316], ["C", 0.0, 0.3333, 0.2316], ["H", 0.1667, 0.6667, 0.2547], ["H", 0.3333, 0.0, 0.2547], ["H", 0.1667, 0.1667, 0.2547], ["H", 0.3333, 0.5, 0.2547], ["H", 0.5, 0.8333, 0.2547], ["H", 0.5, 0.3333, 0.2547], ["H", 0.6667, 0.6667, 0.2547], ["H", 0.8333, 0.0, 0.2547], ["H", 0.6667, 0.1667, 0.2547], ["H", 0.8333, 0.5, 0.2547], ["H", 0.0, 0.8333, 0.2547], ["H", 0.0, 0.3333, 0.2547], ["O", 0.3808, 0.2568, 0.9103], ["Sc", 0.2933, 0.9286, 0.8175], ["Sc", 0.2141, 0.7616, 0.8758], ["O", 0.3098, 0.2951, 0.7059], ["Sc", 0.5224, 0.6664, 0.9395], ["O", 0.8366, 0.6678, 0.9632], ["O", 0.5046, 0.4995, 0.964], ["Sc", 0.8697, 0.4421, 0.8745], ["O", 0.6569, 0.4977, 0.6812], ["O", 0.816, 0.3189, 0.6794], ["O", 0.0665, 0.0486, 0.9057], ["O", 0.9634, 0.8833, 0.7366], ["La", 0.5698, 0.6879, 0.8632], ["Sc", 0.9882, 0.3028, 0.6578], ["Sc", 0.9567, 0.7274, 0.839], ["O", 0.4021, 0.7349, 0.7402], ["O", 0.1877, 0.4847, 0.7827], ["Sc", 0.4109, 0.9303, 0.7383], ["O", 0.6101, 0.6739, 0.7703], ["O", 0.9928, 0.4962, 0.63], ["O", 0.4252, 0.9315, 0.783], ["O", 0.8298, 0.1777, 0.9667], ["Sc", 0.4972, 0.8318, 0.6599], ["Sc", 0.3513, 0.8444, 0.9357], ["O", 0.4753, 0.1008, 0.8379], ["O", 0.1795, 0.3428, 0.9107], ["O", 0.2401, 0.9575, 0.74], ["La", 0.6019, 0.1826, 0.7922], ["O", 0.678, 0.3382, 0.6287], ["O", 0.1576, 0.8962, 0.8519], ["O", 0.8199, 0.8101, 0.6808], ["La", 0.2543, 0.1254, 0.8721], ["O", 0.4509, 0.5107, 0.8204], ["O", 0.2702, 0.1038, 0.8], ["O", 0.0685, 0.6323, 0.7388], ["Sc", 0.7781, 0.1649, 0.7132], ["O", 0.3329, 0.9438, 0.8999], ["O", 0.9959, 0.4825, 0.9632], ["O", 0.5455, 0.8481, 0.9159], ["O", 0.9247, 0.3158, 0.7442], ["La", 0.2175, 0.2904, 0.8045], ["O", 0.6882, 0.4263, 0.7802], ["O", 0.7908, 0.1332, 0.9128], ["O", 0.7024, 0.3561, 0.9041], ["O", 0.122, 0.1834, 0.7547], ["O", 0.0637, 0.7885, 0.7985], ["Sc", 0.8213, 0.3251, 0.9375], ["La", 0.9922, 0.8171, 0.9304], ["O", 0.3429, 0.6615, 0.9631], ["Sc", 0.9851, 0.8529, 0.655], ["O", 0.4914, 0.1641, 0.6783], ["La", 0.5951, 0.0607, 0.8768], ["Sc", 0.869, 0.0974, 0.8318], ["O", 0.8246, 0.1978, 0.7994], ["O", 0.1612, 0.8364, 0.6295], ["O", 0.3272, 0.169, 0.6295], ["Sc", 0.9165, 0.1432, 0.7664], ["Sc", 0.0902, 0.9666, 0.7739], ["O", 0.3395, 0.181, 0.9646], ["Sc", 0.3177, 0.0155, 0.6579], ["La", 0.5349, 0.314, 0.715], ["O", 0.6887, 0.9331, 0.851], ["Sc", 0.1646, 0.6626, 0.656], ["O", 0.3198, 0.8341, 0.6788], ["La", 0.4122, 0.6993, 0.7896], ["La", 0.9625, 0.5109, 0.7825], ["O", 0.1679, 0.339, 0.9656], ["Sc", 0.6515, 0.1624, 0.6536], ["Sc", 0.1105, 0.1147, 0.7125], ["O", 0.6742, 0.8217, 0.9655], ["O", 0.9933, 0.1944, 0.6939], ["Sc", 0.6629, 0.6699, 0.6551], ["O", 0.2501, 0.6655, 0.9103], ["O", 0.8255, 0.173, 0.6289], ["O", 0.5125, 0.5086, 0.6273], ["O", 0.9079, 0.5243, 0.8323], ["O", 0.6455, 0.0088, 0.6828], ["O", 0.9818, 0.4113, 0.9066], ["Sc", 0.5577, 0.3895, 0.9299], ["O", 0.9939, 0.996, 0.628], ["O", 0.8416, 0.2406, 0.8599], ["Sc", 0.6944, 0.996, 0.9444], ["O", 0.1443, 0.9798, 0.6839], ["O", 0.9851, 0.6687, 0.883], ["O", 0.4894, 0.9957, 0.6294], ["O", 0.1808, 0.8315, 0.9619], ["Sc", 0.073, 0.7984, 0.7164], ["Sc", 0.9918, 0.2283, 0.8903], ["O", 0.7635, 0.0106, 0.7406], ["O", 0.9664, 0.0414, 0.7994], ["O", 0.0187, 0.0102, 0.9633], ["O", 0.646, 0.822, 0.6291], ["O", 0.0787, 0.2025, 0.8505], ["O", 0.5167, 0.9917, 0.9638], ["O", 0.5854, 0.1421, 0.7376], ["O", 0.7503, 0.6883, 0.8354], ["O", 0.5073, 0.6673, 0.6803], ["O", 0.3294, 0.7708, 0.8401], ["La", 0.6851, 0.7862, 0.7232], ["O", 0.9974, 0.6719, 0.6771], ["Sc", 0.6417, 0.5662, 0.8002], ["Sc", 0.8195, 0.4957, 0.6588], ["Sc", 0.1952, 0.1969, 0.9388], ["O", 0.1454, 0.3241, 0.6283], ["O", 0.3314, 0.6751, 0.6296], ["O", 0.5856, 0.5872, 0.9075], ["Sc", 0.1559, 0.486, 0.9349], ["La", 0.1676, 0.4879, 0.7272], ["La", 0.3354, 0.4059, 0.6609], ["O", 0.83, 0.6647, 0.6291], ["O", 0.1589, 0.4884, 0.6768], ["O", 0.6667, 0.3351, 0.9633]]}, "definitions": "The barrier for holes is the channel's valence edge less the insulator's, and that for electrons is the insulator's conduction edge less the channel's. By our own rule, the glass's valence edge passes over one filled level for every 20 anions, which in oxides usually puts it 0.2 to 0.7 eV under the highest, and with nitrogen can put it further. Its conduction edge passes over up to as many empty levels that are spread over fewer than ten atoms.", "run_times": ["r²SCAN and HSE06 on the channel's crystal (8 atoms): 8 s on 16 vCPUs (Intel Xeon).", "melt, quench and vibrations of the glass with PET-MAD, 6 runs (100 atoms): 1,862 to 2,457 s each on 4 vCPUs (AMD EPYC).", "r²SCAN relaxation of the glass in the DFT code, 6 runs (100 atoms): 125 to 607 s each on 16 vCPUs (AMD EPYC, Intel Xeon).", "levels of the glass in the DFT code, once with HSE06 and twice with dielectric-dependent PBE0, 6 runs (100 atoms): 281 to 528 s each on 16 vCPUs (AMD EPYC).", "melt and quench of the insulator on the channel with PET-MAD, 10 runs (280 atoms): 699 to 2,310 s each on 16 vCPUs (AMD EPYC, Intel Xeon).", "r²SCAN relaxation of the stack in the DFT code, 10 runs (376 atoms): 178 to 380 s each on 16 vCPUs (AMD EPYC, Intel Xeon)."]}